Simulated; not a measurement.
{"formula": "In2S3", "space_group": "I4_1/amd", "property": "point defect", "of": {"defect": "F on S's site", "site": ["S", "16h", 0, 0.0118, 0.0778]}, "method": {"name": "HSE06 supercell at one k-point, with the atoms held where r²SCAN left them after a search in PBEsol, and corrected for its size", "program": "VASP 6.6.1, with our DFT code for the band gap and the permittivities, and pydefect 0.10.1 for the correction", "known_error": "Twenty donors' levels were 0.13 eV from measured ones on average, but the eight deeper than 0.1 eV were 0.3 off and the worst 1.2."}, "notes": ["Only the nearest neighbours are listed, so longer bonds may be left out.", "A shallow level's depth isn't the hybrid's own, since the model takes its mass and permittivity from the study in r²SCAN.", "The remaining notes are on the crystal's structure and ground state.", "The gap in r²SCAN is typically 20 to 30% too narrow, by our tests."], "caution": "Some of these results are doubtful; see the notes after them.", "values": {"host_band_gap_eV": 1.87, "stable_charges": [1, 0], "further_charges_may_be_stable": true, "transition_levels": [{"charges": "+1/0", "above_valence_band_eV": 1.85, "below_conduction_band_eV": 0.02, "kind": "shallow donor"}]}, "structure": {"origin_choice": 2, "cell": {"a": 7.678, "c": 32.653}, "sites": [["In", "8c", 0, 0, 0], ["In", "8e", 0, 0.25, 0.2045], ["In", "16h", 0, 0.018, 0.6679], ["S", "16h", 0, 0.0066, 0.7493], ["S", "16h", 0, 0.0118, 0.0778], ["S", "16h", 0, 0.0217, 0.4129]], "relaxed_in": "r²SCAN", "starting_structure": "a measured one from the Crystallography Open Database"}, "ground_state": {"method": "r²SCAN", "program": "our DFT code", "energy_above_hull_meV_per_atom": 0, "magnetic_order": "none"}, "notes_on_the_results": {"notes": ["Charges from +1 to −1 were calculated, in a supercell of 80 atoms whose images lie 10.9 Å apart. There, at one mean-value k-point, away from Γ, VASP relaxed eleven defect structures with PBEsol, and then, with r²SCAN, the best at each charge that the defect held. A relaxation stops, often at its first step in the second functional, once it is predicted to gain under 4 meV more in the first or 8 meV in the second, and that gain is counted. One that runs out of steps may have up to 50 meV left. The size correction (after Kumagai and Oba) uses a static permittivity of 12.2 to 12.8 by axis. Of three sites it is on the one that is lowest at a charge of +1, by 0.55 and 0.63 eV in PBEsol. Its other charges were started only there, and on another site its levels may differ.", "VASP then ran HSE06 on two of the defect's structures and on the perfect cell, with the atoms held. Those are the states that were stable in r²SCAN or might become so, and the hybrid hasn't tested any other charge. The valence-band top is the perfect cell's highest level, moved by r²SCAN's step from its k-point to the true top, and the gap of 1.9 eV is HSE06's by our DFT code.", "As the Fermi level rises through the gap, the defect's charge goes from +1 to 0. (+1/0) is shallow: no deeper state of its electron was found, and a hydrogen-like model with a calculated band mass of 0.2 free-electron masses binds it by roughly 0.017 eV. No negative state was found to be stable in the gap.", "Counting from the valence-band top, the study from r²SCAN's energies, in the same gap, has (+1/0) shallow, about 0.017 eV from the conduction-band bottom by a hydrogen-like model.", "At a charge of +1, it has 3 In at 2.32 to 2.38 Å, where S had 3 In at 2.55 Å, and lies 0.6 Å off the site.", "In HSE06 some of the charge is in a band at a charge of 0, so that state is left out.", "At a charge of −1 the extra electrons spread widely from each of the search's usual starting structures that settled in PBEsol, whose conduction band lies too low. So three distorted starting structures were relaxed again at a k-point where that band lies 0.54 eV higher. None gave a settled structure with those electrons localised in the gap. A DX centre isn't ruled out.", "These further numbers aren't settled. A state at a charge of 0 isn't counted, since some of the charge is in a band. If it is counted, then by HSE06's own states, at +1 and 0, (+1/0) lies 0.42 eV inside the conduction band. The energy of so spread an electron depends on the cell. At its one k-point, the perfect crystal's lowest empty level lies 0.65 eV above the conduction-band bottom, and the electron gains up to 0.07 eV by exchange with itself."]}, "run_times": {"this_property": ["Our DFT code, r²SCAN single point (40 atoms, 9 k-points): 25 s on 4 vCPUs (Intel Xeon Platinum 8259CL).", "Our DFT code, HSE06 single point with band energies (40 atoms, 9 k-points, bands at 1 k-point): 75 s on 32 vCPUs (AMD EPYC).", "Our DFT code, r²SCAN single point with band energies (40 atoms, 25 k-points, bands at 4 k-points): 55 s on 4 vCPUs (Intel Xeon Platinum 8259CL).", "Our DFT code, r²SCAN DFPT Γ-point phonons, permittivity and Born charges with their ground state (40 atoms, 25 k-points, further k-points of its own for the field's response): 10 s on one H100 GPU.", "pydefect, finite-size charge corrections, 13 runs: 2 to 3 s each on 4 vCPUs (AMD EPYC), summing to 38 s.", "Its runs, timed or not, include those on the perfect crystal, and the semilocal search for the defect's structures."]}}